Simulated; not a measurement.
{"formula": "Al2SbP", "space_group": "P-4m2", "property": "Seebeck coefficient against doping and temperature", "of": {"carriers": "holes"}, "method": {"name": "Boltzmann equation at a constant relaxation time, on r²SCAN's bands with spin–orbit coupling and without rVV10", "program": "The DFT code and BoltzTraP2 26.3.1", "known_error": "In our tests on 18 doped crystals with gaps under 1 eV in r²SCAN, it missed 76 measured coefficients by 24 μV/K in the median, and nine in ten by under 100."}, "notes": ["BoltzTraP2 interpolated the bands from 307 k-points that symmetry leaves distinct, and misses further points near the edges by about 1 meV.", "Each mass is that of one parabolic band with as many holes and the same conductivity or Seebeck coefficient. Those are of the holes alone, and count the undoped crystal's own among them.", "The values without an axis are for grains of all orientations side by side.", "While one sign of carrier conducts, the coefficient depends on how the relaxation time changes with energy, and not on its length. The second set of values has scattering in proportion to the density of states, which in doped crystals missed measurements by more, nearly always falling short, and sometimes had the wrong sign.", "Doping only moves the Fermi level in the static crystal's bands, which is crude at 10²¹ per cm³. Phonon drag and polarons are left out, and whether the crystal can be so doped or so heated isn't calculated.", "The remaining notes are on the crystal's structure and ground state.", "Without spin–orbit coupling, a narrow gap in r²SCAN+rVV10 of a compound of Sb, Te, Hg or Tl can be too wide as well as too narrow.", "With spin–orbit coupling a gap in r²SCAN+rVV10 is usually too narrow, so it needn't be nearer the real one than the gap without."], "caution": "Some of these results are doubtful; see the notes after them.", "values": {"net_doping_per_cm3": [1e+18, 1e+19, 1e+20, 1e+21], "seebeck_coefficient_microvolt_per_K": {"300 K": [359, 187, 101, 54], "600 K": [524, 336, 190, 103], "900 K": [477, 439, 267, 139]}, "seebeck_coefficient_with_scattering_by_density_of_states_microvolt_per_K": {"300 K": [273, 100, 25, 0], "600 K": [391, 202, 69, 22], "900 K": [288, 282, 122, 46]}, "seebeck_coefficient_by_axis_microvolt_per_K": {"a": {"300 K": [356, 184, 102, 59], "600 K": [525, 337, 194, 110], "900 K": [511, 446, 274, 146]}, "c": {"300 K": [372, 198, 98, 37], "600 K": [524, 334, 178, 72], "900 K": [365, 415, 240, 105]}}, "conductivity_over_relaxation_time_1e18_per_ohm_m_s": {"300 K": [0.078, 0.71, 5.6, 50], "600 K": [0.062, 0.61, 5.5, 49], "900 K": [0.068, 0.55, 5.3, 48]}, "conductivity_over_relaxation_time_by_axis_1e18_per_ohm_m_s": {"a": {"300 K": [0.092, 0.83, 6.4, 60], "600 K": [0.072, 0.7, 6.3, 60], "900 K": [0.077, 0.65, 6.2, 59]}, "c": {"300 K": [0.05, 0.48, 4.1, 29], "600 K": [0.042, 0.42, 3.8, 26], "900 K": [0.048, 0.36, 3.3, 24]}}, "undoped_seebeck_coefficient_microvolt_per_K": {"600 K": -145, "900 K": -93}, "undoped_seebeck_coefficient_with_scattering_by_density_of_states_microvolt_per_K": {"600 K": -178, "900 K": -221}, "undoped_seebeck_coefficient_by_axis_microvolt_per_K": {"a": {"600 K": -38, "900 K": -13}, "c": {"600 K": -362, "900 K": -266}}, "undoped_conductivity_over_relaxation_time_1e18_per_ohm_m_s": {"600 K": 0.0016, "900 K": 0.043}, "undoped_conductivity_over_relaxation_time_by_axis_1e18_per_ohm_m_s": {"a": {"600 K": 0.0016, "900 K": 0.044}, "c": {"600 K": 0.0016, "900 K": 0.041}}, "undoped_carriers_of_each_sign_per_cm3": {"600 K": 1e+16, "900 K": 3.1e+17}, "fermi_level_below_the_valence_band_top_eV": {"300 K": [-0.04, 0.03, 0.15, 0.39], "600 K": [-0.16, -0.03, 0.12, 0.37], "900 K": [-0.31, -0.13, 0.07, 0.34]}, "conductivity_mass_in_electron_masses": {"300 K": [0.36, 0.4, 0.5, 0.57], "600 K": [0.45, 0.47, 0.51, 0.57], "900 K": [0.51, 0.51, 0.54, 0.59]}, "seebeck_mass_in_electron_masses": {"300 K": [0.35, 0.4, 0.78, 1.8], "600 K": [0.64, 0.68, 0.95, 1.9], "900 K": [1.0, 1.0, 1.2, 1.8]}, "highest_power_factor_over_relaxation_time_1e10_W_per_m_K2_s": {"300 K": 15, "600 K": 52, "900 K": 92}, "doping_at_that_power_factor_per_cm3": {"300 K": 1e+21, "600 K": 1e+21, "900 K": 1e+21}, "seebeck_coefficient_at_that_power_factor_microvolt_per_K": {"300 K": 54, "600 K": 103, "900 K": 139}, "with_a_coefficient_of_at_least_100_microvolt_per_K": {"highest_power_factor_over_relaxation_time_1e10_W_per_m_K2_s": {"300 K": 5.7}, "doping_at_that_power_factor_per_cm3": {"300 K": 1e+20}, "seebeck_coefficient_at_that_power_factor_microvolt_per_K": {"300 K": 101}}, "gap_of_these_bands_eV": 0.78}, "structure": {"cell": {"a": 4.101, "c": 5.823}, "sites": [["Al", "2g", 0, 0.5, 0.2778], ["Sb", "1a", 0, 0, 0], ["P", "1c", 0.5, 0.5, 0.5]], "relaxed_in": "r²SCAN+rVV10", "starting_structure": "a calculated one from the Alexandria database"}, "ground_state": {"method": "r²SCAN+rVV10", "program": "dft", "energy_above_hull_meV_per_atom": 75, "magnetic_order": "none"}, "notes_on_the_results": {"notes": ["The undoped crystal's own electrons and holes change the coefficient by 10 μV/K or more up to 10¹⁸ per cm³ at 900 K, and the second set's often at heavier doping and lower temperature too. Those values hang on the gap, and on giving electrons and holes the same relaxation time. r²SCAN usually makes a gap too narrow. HSE06 gives these bands a gap of 1.05 eV.", "The bands have a gap of 0.78 eV, against a gap of 0.94 eV without spin–orbit coupling.", "Within 0.3 eV of their top, the valence bands have maxima at Γ (one valley) and at Γ (one valley, 0.22 eV lower).", "The undoped values hang on the gap, and the coefficient above all on the assumption that electrons and holes have the same relaxation time. At 600 K they hold only for a perfect crystal, since a real one's defects can outnumber so few carriers. At 300 K the gap is too wide for the sums to give them.", "The highest power factor is sought among the dopings of 10¹⁷ to 10²¹ per cm³ that give the coefficient the carriers' own sign, and leave the Fermi level within 0.5 eV of the gap. At 300, 600 and 900 K it is still rising at one of those limits. At 300 K its coefficient is under 100 μV/K in size, so the carriers' own conduction of heat would leave a poor thermoelectric."]}, "run_times": {"this_property": ["r²SCAN single point, 2 runs (4 atoms): 5 s (96 k-points) and 7 s (392 k-points) on 4 vCPUs (AMD EPYC).", "r²SCAN single point with band energies, 2 runs (4 atoms, 216 k-points): 7 s (bands at 12 k-points) and 11 s (bands at 138 k-points) on 4 vCPUs (AMD EPYC).", "r²SCAN+SOC single point with band energies, 2 runs (4 atoms, 245 k-points): 8 s (bands at 9 k-points) and 13 s (bands at 50 k-points) on 4 vCPUs (AMD EPYC).", "r²SCAN+SOC single point with band energies, 2 runs (4 atoms, 245 k-points): 7 s (bands at 145 k-points) and 8 s (bands at 135 k-points) on 16 vCPUs (AMD EPYC).", "BoltzTraP2, band interpolation and Boltzmann transport (4 atoms, 14 bands, 307 irreducible k-points): 21 s on 4 vCPUs (Intel Xeon).", "BoltzTraP2, band interpolation and search for valleys (4 atoms, 14 bands, 307 irreducible k-points): 16 s on 4 vCPUs (Intel Xeon).", "Together these used 9.9 vCPU-minutes."]}}